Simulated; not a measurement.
{"formula": "Tl2TeS3", "space_group": "Pnma", "property": "Bader charges", "method": {"name": "r²SCAN+rVV10, with Bader's analysis of the density", "program": "our DFT code", "known_error": "In our tests on over 100 crystals, our DFT code's and VASP's mean charges of an element differed by 0.01 e in the median, and by about 0.3 e at most, in perchlorates, where our DFT code's match a calculation with all the electrons."}, "notes": ["A Bader charge is not an oxidation state: in a salt it's usually smaller, and in an alloy it also counts how the atoms share the space.", "Our own script averages the atoms' charges, and gives any maximum of the density on a bond between two like atoms of a non-metal or metalloid to those atoms.", "The values leave out spin–orbit coupling.", "The remaining notes are on the crystal's structure and ground state.", "The gap in r²SCAN+rVV10 is typically 20 to 30% too narrow, by our tests.", "With spin–orbit coupling a gap in r²SCAN+rVV10 is usually too narrow, so it needn't be nearer the real one than the gap without."], "values": {"mean_charges_e": {"Tl": 0.62, "Te": 1.17, "S": -0.8}, "mean_basin_volumes_Å3": {"Tl": 28.9, "Te": 23.1, "S": 27.4}}, "structure": {"cell": {"a": 8.087, "b": 13.494, "c": 5.981}, "sites": [["Tl", "8d", 0.1772, 0.079, 0.1879], ["Te", "4c", 0.3887, 0.25, 0.7431], ["S", "4c", 0.4242, 0.25, 0.3477], ["S", "8d", 0.0567, 0.1096, 0.6685]], "relaxed_in": "r²SCAN+rVV10", "starting_structure": "a measured one from the Crystallography Open Database"}, "ground_state": {"method": "r²SCAN+rVV10", "program": "our DFT code", "energy_above_hull_meV_per_atom": 0, "magnetic_order": "none"}, "run_times": {"this_property": ["Our DFT code, r²SCAN+rVV10 single point with Bader charges (24 atoms, 60 k-points): 22 s on 16 vCPUs (AMD EPYC)."]}}